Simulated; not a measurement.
{"formula": "CaMg(CO3)2", "space_group": "R-3", "property": "the electronic and static permittivities, Born charges and optical vibrations at Γ", "method": {"name": "the dielectric response, starting from the crystal as relaxed in r²SCANh", "program": "our DFT code", "run_in": "r²SCANh", "as_run": ["Our DFT code calculated the response to a field and the vibrations at Γ by perturbation theory in r²SCANh, for the relaxed crystal. The force constants come from a coarser k-mesh than usual, and are corrected by the change that r²SCAN shows between the two."], "by_quantity": ["birefringence: r²SCANh, of the electrons alone, at long wavelengths; in size", "refractive index: r²SCANh, of the electrons alone, at long wavelengths"], "in_general": "Perturbation theory gives the electronic permittivity and, except in most magnets, the Born charges. Where it can't take the ground state's functional, another stands in. Harmonic vibrations give the ions' part. Against measurements, r²SCAN's electronic permittivity was typically 5% off (HSE06's 2%), at worst 31% high or 66% low, and the top frequency 3%. Across 120 crystals, r²SCAN's static permittivity was typically 4% off below 20, and 21% above. Our DFT code gives the electrons' response and force constants. A repeat uses VASP. Our own scripts take slopes where runs give only forces or Berry phases, impose symmetry and sum rules, find the modes, and apply Gonze and Lee's formulas."}, "notes": ["Our DFT code calculated the response to a field and the vibrations at Γ by perturbation theory in r²SCANh, for the relaxed crystal. The force constants come from a coarser k-mesh than usual, and are corrected by the change that r²SCAN shows between the two."], "values": {"electronic_permittivity": 2.6, "static_permittivity": 7.3, "refractive_index": 1.611, "birefringence": 0.163, "lowest_optical_vibration_at_Γ_in_cm⁻¹": 155, "highest_vibration_at_Γ_without_the_longitudinal_shift_in_cm⁻¹": 1479, "highest_vibration_at_Γ_with_the_longitudinal_shift_in_cm⁻¹": 1614}, "structure": {"cell": {"a": 4.798, "c": 15.924}, "sites": [["Ca", "3a", 0, 0, 0], ["Mg", "3b", 0, 0, 0.5], ["C", "6c", 0, 0, 0.2426], ["O", "18f", 0.0344, 0.2824, 0.2437]], "relaxed_in": "r²SCANh", "starting_structure": "a measured one from the Crystallography Open Database"}, "notes_on_the_results": {"notes": ["Electronic permittivity ε∞, with the ions held: 2.77 in the plane of a and b and 2.25 along c, with a mean of 2.60. Well below the gap and above the vibrations, the mean gives a refractive index of 1.611, and the birefringence is 0.163, with the lower index for a field along c.", "Born charges in e, as means over directions: Ca +2.43, Mg +2.25, C +2.24 (principal values +0.46, +3.14 and +3.14), O −1.53 (principal values −2.46, −1.28 and −0.84).", "Static permittivity, with the ions free and the cell held: 7.80 in the plane of a and b and 6.27 along c, with a mean of 7.29. Of the 4.70 that the ions add to the mean, 1.34 comes from the vibration at 155 cm⁻¹ (kinetic energy 60% O and 36% Ca), 1.17 from that at 359 cm⁻¹ (63% Mg and 31% O) and 0.87 from that at 156 cm⁻¹ (69% O and 27% Ca). The polar vibrations' mean frequency, weighted by what each adds and taken over inverse squares, is 206 cm⁻¹.", "Optical vibrations at Γ, without the longitudinal shift, run from 155 to 1479 cm⁻¹, and number 27. The lowest one's kinetic energy is 60% O and 36% Ca, and the highest one's 74% C and 26% O. With the field that a long polar wave brings, the highest frequency in any direction is 1614 cm⁻¹."]}, "run_times": {"this_calculation": ["Our DFT code, r²SCANh DFPT Γ-point phonons with their ground state (10 atoms, 81 k-points): 6.0 min on 16 vCPUs (AMD EPYC).", "Our DFT code, r²SCAN DFPT Γ-point phonons with their ground state, 2 runs (10 atoms): 27 s (98 k-points) and 99 s (81 k-points) on 16 vCPUs.", "Our DFT code, r²SCANh single point (10 atoms, 25 k-points): 5 s on 16 vCPUs (Intel Xeon).", "Our DFT code, r²SCANh DFPT permittivity and Born charges with their ground state (10 atoms, 25 k-points): 33 s on 16 vCPUs (AMD EPYC).", "Together these used 2.3 vCPU-hours."]}}